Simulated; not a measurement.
{"formula": "PuH2CP2O6", "space_group": "C2/m", "property": "orbital make-up of the electronic states", "method": {"name": "r²SCAN+U (U = 1 eV on Pu), with Löwdin's projections of the states", "program": "dft", "known_error": "We haven't tested it with a U on an f shell, and without a U another choice of orbitals often changes a share by 10 to 60% of itself, and typically moves a centre by 0.1 eV, or by 0.3 for an early metal's d and 0.7 for a metal's p."}, "notes": ["The DFT code projects the states on free atoms' orbitals, made orthogonal by Löwdin's method, and our own script averages over energy, so counts and shares are approximate.", "A shell's centre is the mean energy of the middle 80% of its filled states, over all its element's atoms, and its marks are the means around their 10% and 90% points. Its count includes its share of the bonds, so a formally empty shell has one too.", "What a shell has below the lowest energy that is counted, as in the 2s bands of N, O and F, is left out, so its count can be short.", "Energies are from the valence-band top, and states are counted down to −12 eV. A shell may have gaps between its marks, so its centre is a mean and needn't be a level. Weight in a distant band can pull a mark far out, and the centre too.", "The U lowers the filled states of the shell that it acts on and raises the empty ones, so these figures depend on its size.", "In reality the 5f states of Pu are much changed by spin–orbit coupling and by correlation, which are left out, so their figures are only a rough guide.", "The shares of the highest filled and the lowest empty state are means over any states that are degenerate with them. Those within 0.3 eV can differ, since a flatter band nearby can outweigh that state.", "The rest of the states lies in shells that aren't named, such as most elements' outer s, or in no orbital, as between the atoms. Most metals' empty p shells aren't projected on, so their neighbours' counts and shares take in part of that weight.", "The d shell of Pu is wide enough to take in part of the neighbours' states, so its weight in the filled states can be too high.", "The remaining notes are on the crystal's structure and ground state.", "r²SCAN+U can choose the wrong magnetic order, or give one to a crystal that really has none."], "caution": "The crystal's structure or ground state is in some doubt; see the notes after the results.", "values": {"filled_shells": {"Pu 6d": {"electrons_per_atom": 1.3, "centre_eV": -3.84, "lower_mark_eV": -6.5, "upper_mark_eV": -1.4}, "Pu 5f": {"electrons_per_atom": 4.7, "centre_eV": -1.38, "lower_mark_eV": -3.2, "upper_mark_eV": -0.5}, "H 1s": {"electrons_per_atom": 0.6, "centre_eV": -4.41, "lower_mark_eV": -6.4, "upper_mark_eV": -2.1}, "C 2p": {"electrons_per_atom": 3.6, "centre_eV": -4.06, "lower_mark_eV": -7.0, "upper_mark_eV": -1.2}, "P 3p": {"electrons_per_atom": 1.2, "centre_eV": -5.03, "lower_mark_eV": -6.3, "upper_mark_eV": -3.0}, "O 2p": {"electrons_per_atom": 4.9, "centre_eV": -2.69, "lower_mark_eV": -5.8, "upper_mark_eV": -0.7}}, "shares_within_0.3_eV_of_the_valence_band_top_percent": {"O 2p": 70, "Pu 5f": 23, "C 2p": 3, "P 3p": 1, "the rest": 3}, "shares_within_0.3_eV_of_the_conduction_band_bottom_percent": {"Pu 5f": 89, "O 2p": 7, "Pu 6d": 1, "the rest": 2}, "shares_of_the_highest_filled_state_percent": {"O 2p": 74, "Pu 5f": 19, "C 2p": 3, "P 3p": 1, "the rest": 3}, "shares_of_the_lowest_empty_state_percent": {"Pu 5f": 93, "O 2p": 4, "Pu 6d": 1, "the rest": 2}, "other_spins_edge_below_the_valence_band_top_eV": 0.2, "other_spins_edge_above_the_conduction_band_bottom_eV": 1.07, "top_and_bottom_have_opposite_spins": false}, "structure": {"cell": {"a": 8.25, "b": 13.766, "c": 5.395, "beta": 113.78}, "sites": [["Pu", "4g", 0, 0.2305, 0], ["H", "4i", 0.094, 0, 0.7579], ["H", "4i", 0.318, 0, 0.985], ["C", "4i", 0.2296, 0, 0.7695], ["P", "8j", 0.2426, 0.3848, 0.3639], ["O", "8j", 0.0476, 0.3604, 0.2855], ["O", "8j", 0.1438, 0.1197, 0.3329], ["O", "8j", 0.2015, 0.1922, 0.7978]], "relaxed_in": "r²SCAN+U (U = 1 eV on Pu)", "starting_structure": "a calculated one from the Materials Project"}, "ground_state": {"method": "r²SCAN+U", "program": "dft", "energy_above_hull_meV_per_atom": 86, "magnetic_order": "ferromagnetic", "kind_of_order_is_decided_in_this_method": false}, "notes_on_the_results": {"notes": ["The remaining notes are on the crystal's structure and ground state.", "The ground state's moments on plutonium are the spins alone, without the orbital moments that spin–orbit coupling brings. The real moments on plutonium, and their order, may be quite different, or they may vanish.", "The magnetic order is undecided, since the lowest states are too close to rank with confidence.", "The gap depends on the order: in r²SCAN+U and on the same k-points, another state, with opposed spins and no net moment, has a gap that is 0.06 eV wider.", "An order of the f orbitals strains the crystal by up to 1.0% and shifts atoms by up to 0.06 Å, which is averaged out in the structure that is given.", "The electrons with a U may settle in several states, and this is the lowest that a search found in this cell. An order of f orbitals can distort a crystal far more here than it really does."]}, "run_times": {"this_property": ["r²SCAN+U single point with density of states (24 atoms, 80 k-points, 864-point k-mesh for the density of states, spin-polarised): 3.2 min on 16 vCPUs (AMD EPYC)."]}}